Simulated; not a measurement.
{"property": "XPS core-level shifts at a defect", "host": "zinc-blende GaP", "formula": "GaP", "space_group": "F-43m", "defect": "an interstitial H next to an interstitial H", "symbol": "H_i–H_i(0)", "charge": 0, "series": ["Core-level shifts of the host's atoms around an interstitial guest next to an interstitial H in zinc-blende GaP"], "method": "Every value is calculated by DFT, and not measured, in the plane-wave PAW program VASP 6.6.1. The cell has 216 sites, on a lattice from r²SCAN in our DFT code, with one mean-value k-point, a cutoff of 410 eV, a finer grid for the density than usual and the PAW files Ga_GW, H and P_GW. The Ga that gets a hole has Ga_d_GW instead, whose d shell is in the valence, both with the hole and without, but not in the relaxation or the table of atoms. The start is the lowest state of this charge in an earlier search of many sites, shapes and spins, in r²SCAN and HSE06. Its relaxation is in the meta-GGA r²SCAN, as a closed shell. That state's bonds, charges and core levels are used to choose at most three atoms, within 5.5 Å of the defect. On that structure, r²SCAN, the screened hybrid HSE06 and the GGA PBEsol give each one's binding energy as the difference of two total energies (ΔSCF), without and with a whole core hole. Its electron leaves the cell, the valence electrons relax, and the atoms and the other core electrons are held. The hole has no spin, and there is no spin–orbit coupling. Such an energy holds a constant of the PAW file, so only its shift is given, from a reference in the same supercell. Our own code aligns each cell with the perfect one by its far atoms' core levels, and takes out the potential of a charged defect's images, as Kumagai and Oba's point charges (Phys. Rev. B 89, 195205) in the crystal's calculated static permittivity. Bader charges are from critic2, with the smooth valence density summed in the whole density's basins, so they can differ from all-electron ones. The warm-ups start from neutral atoms' density, which in a charged cell draws a harmless warning from VASP's mixer (BRMIX).", "definitions": "A positive shift is to a higher binding energy. It's that between two peaks of one sample, with one Fermi level, in the limit of few defects. A defect that moves the Fermi level also moves all the peaks together, which isn't counted. A charged defect's own potential is counted, with no screening by free carriers or by a nearby defect of the other sign. The initial-state part is from the Kohn–Sham core level in the ground state, and the screening part is the rest, which is negative where the electrons screen the hole better than at the reference. The final state is the one that an SCF with a closed shell reached, and there are no satellites, widths or intensities. Few atoms lie beside a dilute defect, so a shift doesn't show that its peak could be seen. A small v is a vacancy.", "lab_check": "This method missed its lab check, whose mark was a mean miss of 25%. On 36 shifts of a host's atom with one or two known bonds changed, r²SCAN's mean miss was 0.63 eV, or 56% of the measured shifts' mean size (59% in HSE06 and 52% in PBEsol). Of the 34 that were measured at 0.3 eV or more, it gave 33 the right sign and 1 almost no shift, but it gave the smaller shift of Si–H in silicon the wrong sign. All are lines of O, C, Si, Ge or As, so no metal's line was checked, and none was measured at a lone defect in a bulk crystal. They are of the same bond at a surface, at an interface or in a film, where its strain, screening and charge differ. Our shift was too large in 13 of the 14 where our defect was charged (mostly O–H), and too small in 15 of the 22 where it was neutral. On 6 shifts between two forms of a guest, mostly in heavily doped or implanted samples, r²SCAN's mean miss was 2.55 eV (89%), with every sign right. Most of that miss is from two shifts in SiO₂ between forms of opposite charge, which it made about 2.5 times too large.", "known_error": "In our tests in r²SCAN, a cell about twice as large moved 35 shifts at 16 charged defects by a mean 0.02 eV (1.5% of their mean size) and at most 0.08, and 12 shifts at 6 neutral ones by a mean 0.04 eV (6%) and at most 0.15, at a deep defect in silicon. A cutoff of 600 eV with harder PAW files for the light elements moved 20 shifts by a mean 0.01 eV (0.7%). Like atoms' core levels in the perfect cells differ by up to 0.04 eV, and mostly by under 0.01, so a shift of under 0.1 eV means little. Searching 61 defects again, with three times the random moves, found a lower state at 7 of their 183 stable charges (4%).", "notes": ["H has no core level.", "With one k-point, atoms that should be alike beside a deep defect in silicon can differ in their places and shifts, and the most shifted of them is the one given. This host has shown the same error.", "In our tests on a few gas molecules, the frozen core of this PAW file for P made P 2p shifts about 8% larger than all-electron ΔSCF's in PySCF."], "lines": [{"line": "P 2p", "atom": "P10", "which": "of the P at and around the defect, the one with the largest initial-state shift, which is on or near a site of its own, 2.8 Å from the nearest part of the defect", "neighbours_in_r²SCAN": "4 Ga at 2.35 to 2.39 Å", "Bader_charge_in_r²SCAN_e": -0.79, "against": "the line of P in the perfect crystal", "shift_eV": {"r²SCAN": -0.05, "HSE06": -0.04, "PBEsol": -0.04}, "agreement_between_methods": "The three methods agree that it's within 0.1 eV of zero. They span 0.01 eV.", "parts_in_r²SCAN_eV": {"initial_state": -0.03, "screening": -0.02}, "alignment_and_images_included_in_r²SCAN_eV": 0.01, "reference_sites_in_r²SCAN": [{"neighbours": "4 Ga at 2.36 Å", "Bader_charge_e": -0.8}]}, {"line": "Ga 2p", "atom": "Ga6", "which": "of the Ga at and around the defect, the one with the largest initial-state shift, which is on or near a site of its own, 2.2 Å from the nearest part of the defect", "neighbours_in_r²SCAN": "4 P at 2.35 to 2.40 Å", "Bader_charge_in_r²SCAN_e": 0.81, "against": "the line of Ga in the perfect crystal", "shift_eV": {"r²SCAN": 0.02, "HSE06": 0.02, "PBEsol": 0.01}, "agreement_between_methods": "The three methods agree that it's within 0.1 eV of zero. They span 0.01 eV.", "parts_in_r²SCAN_eV": {"initial_state": 0.01, "screening": 0.01}, "alignment_and_images_included_in_r²SCAN_eV": 0.01, "reference_sites_in_r²SCAN": [{"neighbours": "4 P at 2.36 Å", "Bader_charge_e": 0.8}]}], "structure_in_r²SCAN": {"shape": "One H lies between the sites, with 1 H at 0.75 Å, 3 Ga at 2.21 to 2.64 Å and 1 P at 2.37 Å. One H lies between the sites, with 1 H at 0.75 Å, 3 Ga at 2.22 to 2.63 Å and 1 P at 2.36 Å. Those two atoms are 0.75 Å apart.", "largest_force_eV_per_Å": 0.01, "triplet_above_the_closed_shell_at_this_structure_and_k_point_eV": 2.16, "nearest_and_most_shifted_atoms": {"columns": "atom, x, y and z (Å from the defect's middle), Bader charge (e), and initial-state shift (eV; Ga 2p and P 2p) from its own site in the perfect crystal, or for one of the defect's own atoms from its reference. The initial-state shifts of Ga are rough here, with the d shell frozen, which has moved them by up to 0.6 eV, or more than their size", "rows": ["H1 -0.373 -0.012 0.015 -0.05 –", "H2 0.374 0.012 -0.015 -0.05 –", "Ga3 -1.382 -1.404 1.403 +0.81 +0.08", "Ga4 1.380 -1.404 -1.397 +0.81 +0.08", "Ga5 1.380 1.394 1.402 +0.81 +0.08", "Ga6 -1.380 1.394 -1.396 +0.81 +0.08", "P7 2.738 -0.005 0.003 -0.80 +0.02", "P8 -2.739 -0.004 0.003 -0.80 +0.02", "P9 0.000 -0.005 -2.751 -0.79 -0.03", "P10 0.000 2.748 0.004 -0.79 -0.03", "P11 -0.001 -0.005 2.756 -0.79 -0.03", "P12 -0.001 -2.756 0.003 -0.79 -0.03", "Ga13 4.090 1.361 -1.362 +0.80 +0.00", "Ga14 -4.092 1.361 1.369 +0.80 +0.00", "Ga15 -4.092 -1.369 -1.362 +0.80 +0.00", "Ga16 4.090 -1.369 1.369 +0.80 +0.00"]}, "primitive_cell_Å": ["2.7260 -2.7260 0.0000", "-2.7260 0.0000 -2.7260", "2.7260 2.7260 0.0000"], "supercell_matrix": [[-3, -6, -3], [-3, 0, 3], [-3, 0, -3]], "nearest_image_Å": 16.4}, "run_times": ["r²SCAN relaxation in VASP, with core levels and a triplet's single point (218 atoms): 1,623 s on 16 vCPUs (AMD EPYC).", "r²SCAN relaxation of the perfect cell in VASP, with core levels (216 atoms): 505 s on 16 vCPUs (AMD EPYC).", "r²SCAN single points without a core hole and with each, in VASP, from a semilocal warm-up, 4 runs (216 to 218 atoms): 897 to 966 s each on 16 vCPUs (AMD EPYC, Intel Xeon).", "HSE06 single point without a core hole, in VASP, from a semilocal warm-up, 4 runs (216 to 218 atoms): 1,348 to 2,144 s each on 16 vCPUs (AMD EPYC).", "HSE06 single point with a core hole, in VASP, from a semilocal warm-up, 4 runs (216 to 218 atoms): 1,685 to 2,765 s each on 16 vCPUs (AMD EPYC).", "PBEsol single points without a core hole and with each, in VASP, from a semilocal warm-up, 4 runs (216 to 218 atoms): 318 to 544 s each on 16 vCPUs (AMD EPYC).", "PBEsol single point without a core hole, in VASP, from a semilocal warm-up (216 atoms): 176 s on 16 vCPUs (Intel Xeon).", "r²SCAN single point in VASP, and its Bader charges in critic2, 2 runs (216 to 218 atoms): 646 to 823 s each on 16 vCPUs (AMD EPYC)."]}